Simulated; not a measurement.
{"formula": "Eu3NbO7", "space_group": "P-1", "property": "band gap", "method": {"name": "HSE06, without phonons or spin–orbit coupling", "program": "dft", "known_error": "We have no test on trivalent europium, whose empty 4f level may set the gap, and in our tests on three chalcogenides of divalent europium, whose gaps start from 4f levels, HSE06 was 1 to 1.5 eV narrower than the measured gap."}, "notes": ["The least direct gap is taken within one spin.", "HSE06 with spin–orbit coupling isn't set up here for magnets.", "Spin–orbit coupling, which is left out, splits a partly filled f shell, and may change this gap markedly.", "Coordinates of k are in the reciprocal axes of the conventional cell.", "The remaining notes are on the crystal's structure and ground state.", "r²SCAN puts Eu's filled 4f levels too high, which narrows the gap of a compound of divalent Eu or closes it, and its volume can be 5% too small. It also binds trivalent Eu too weakly, by about 0.6 eV for each Eu atom beyond its usual error, in our test against measurement.", "r²SCAN can choose the wrong magnetic order, or give one to a crystal that really has none."], "caution": "The crystal's structure or ground state is in some doubt; see the notes after the results.", "structure": {"cell": {"a": 6.464, "b": 6.485, "c": 7.678, "alpha": 72.84, "beta": 89.9, "gamma": 82.62}, "sites": [["Eu", "2i", 0.2525, 0.4714, 0.3842], ["Eu", "2i", 0.2594, 0.4686, 0.8818], ["Eu", "2i", 0.4588, 0.9942, 0.2513], ["Nb", "1a", 0, 0, 0], ["Nb", "1b", 0, 0, 0.5], ["O", "2i", 0.0764, 0.6702, 0.6006], ["O", "2i", 0.0789, 0.6762, 0.0611], ["O", "2i", 0.0766, 0.9648, 0.2597], ["O", "2i", 0.2852, 0.0691, 0.5143], ["O", "2i", 0.2866, 0.0693, 0.9518], ["O", "2i", 0.4416, 0.3503, 0.1634], ["O", "2i", 0.4579, 0.3635, 0.659]], "relaxed_in": "r²SCAN", "starting_structure": "a guess, made by putting other elements into another crystal's structure, and relaxing or resizing it with learned potentials"}, "values": {"band_gap_eV": 3.1, "gap_type": "indirect, but nearly direct", "valence_top_at": "Γ", "conduction_bottom_at": "zone-boundary point k = (0, 0.5, 0)", "least_direct_gap_eV": 3.11, "least_direct_gap_at": "Γ", "band_gap_with_spin_orbit_eV": null}, "ground_state": {"method": "r²SCAN", "program": "dft", "energy_above_hull_meV_per_atom": 0, "band_gap_eV": 0.26, "magnetic_order": "ferromagnetic"}, "notes_on_the_results": {"notes": ["Both edges belong to the majority spin.", "The remaining notes are on the crystal's structure and ground state.", "Its Eu has a moment of about 6 μB, which marks it as trivalent, or nearly so. The real trivalent ion has no moment in its ground state, since its orbital moment, which is left out here, cancels its spin. r²SCAN also puts its one empty majority-spin 4f level at or just above the Fermi level, which closes any real gap or makes it far too narrow."]}, "run_times": {"this_property": ["HSE06 single point with band energies (22 atoms, 24 k-points, bands at 5 k-points, spin-polarised): 95 s on 16 vCPUs (Intel Xeon)."]}}